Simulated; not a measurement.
{"formula": "CoAl2O4", "space_group": "Fd-3m", "property": "phonon spectrum", "method": {"name": "harmonic phonons by finite displacements in r²SCAN+U", "program": "The DFT code for the forces and phonopy 4.13 for the interpolation, with our own scripts for the force constants and sums", "known_error": "In our tests of r²SCAN on magnetic insulators, mostly with a U, the highest optical frequency at Γ, without any longitudinal shift, was typically 1% from the measured one and at worst 35% (17 crystals), and the entropy, which lacks the spins' part, up to 22% too low (4)."}, "notes": ["The force constants are from frozen waves at 6 distinct wavevectors, on a superlattice that is at least 16 Å across.", "The LO–TO splitting is from Born charges and ε∞ found by perturbation theory with PBEsol+U, on the crystal as relaxed in PBEsol+U, with a U of 3.32 eV on Co, so the longitudinal modes and the highest frequency are less sure than the rest.", "The optical frequencies at Γ are without the shift of the longitudinal modes.", "The sums over the modes are given whether or not the crystal survives to each temperature, and leave out anharmonicity, thermal expansion and the spins' part.", "An instability between the calculated wavevectors could be missed, as could a weak one to a uniform strain.", "The Debye temperature is that of a Debye spectrum with the same mean frequency, and can lie far from the usual one, which rests on the sound waves.", "The dispersion's lines are in the reciprocal axes of the conventional cell, and run from Γ up to the wave that doubles the primitive cell. A point with * is interpolated, which is least sure for the lowest branches, and can make a real mode imaginary. At ζ = 0 the longitudinal modes have their shift for that direction.", "The remaining notes are on the crystal's structure and ground state.", "In our tests on oxides, the gap in r²SCAN with a U missed measured ones by 0.5 eV on average, and was about as often too wide as too narrow.", "r²SCAN+U can choose the wrong magnetic order, or give one to a crystal that really has none."], "structure": {"origin_choice": 2, "cell": {"a": 8.107}, "sites": [["Co", "8a", 0.125, 0.125, 0.125], ["Al", "16d", 0.5, 0.5, 0.5], ["O", "32e", 0.2647, 0.2647, 0.2647]], "relaxed_in": "r²SCAN+U (U = 2.3 eV on Co)", "starting_structure": "a calculated one from the Materials Project"}, "values": {"has_imaginary_modes": false, "highest_frequency_cm-1": 813, "optical_frequencies_at_gamma_cm-1": [205, 205, 205, 237, 237, 237, 256, 256, 256, 352, 352, 352, 394, 394, 414, 414, 462, 462, 462, 482, 482, 482, 514, 514, 514, 551, 551, 551, 595, 595, 642, 642, 642, 655, 655, 655, 662, 772, 785], "highest_longitudinal_frequency_at_gamma_cm-1": 808, "frequencies_at_zone_boundary_cm-1": {"L": [120, 120, 165, 165, 202, 236, 239, 239, 246, 331, 331, 339, 344, 344, 393, 395, 405, 405, 437, 441, 441, 484, 484, 487, 487, 495, 495, 557, 557, 565, 570, 570, 575, 632, 632, 639, 639, 641, 711, 772, 788, 810], "X": [165, 165, 169, 169, 217, 217, 235, 235, 312, 312, 336, 336, 367, 367, 380, 380, 398, 398, 431, 431, 440, 440, 495, 495, 498, 498, 536, 536, 542, 542, 612, 612, 618, 618, 633, 633, 647, 647, 714, 714, 782, 782]}, "dispersion_cm-1": {"(ζ, 0, 0)": {"ζ = 0": [0, 0, 0, 205, 205, 205, 237, 237, 244, 256, 256, 256, 352, 352, 352, 394, 394, 414, 414, 462, 462, 462, 482, 482, 514, 514, 514, 537, 551, 551, 595, 595, 599, 642, 642, 655, 655, 655, 662, 772, 785, 808], "ζ = 1/2": [106, 106, 159, 190, 190, 204, 243, 243, 261, 275, 288, 288, 342, 380, 380, 394, 397, 406, 448, 456, 456, 471, 471, 492, 492, 492, 525, 530, 574, 574, 580, 581, 602, 620, 626, 626, 656, 656, 701, 772, 782, 795], "ζ = 1": [165, 165, 169, 169, 217, 217, 235, 235, 312, 312, 336, 336, 367, 367, 380, 380, 398, 398, 431, 431, 440, 440, 495, 495, 498, 498, 536, 536, 542, 542, 612, 612, 618, 618, 633, 633, 647, 647, 714, 714, 782, 782]}, "(ζ, ζ, 0)": {"ζ = 0": [0, 0, 0, 205, 205, 205, 237, 237, 244, 256, 256, 256, 352, 352, 352, 394, 394, 414, 414, 462, 462, 462, 482, 482, 514, 514, 514, 537, 551, 551, 595, 595, 599, 642, 642, 655, 655, 655, 662, 772, 785, 808], "ζ = 1/2": [109, 150, 178, 179, 202, 214, 237, 268, 268, 274, 286, 335, 347, 376, 380, 401, 409, 425, 437, 441, 446, 463, 473, 489, 498, 499, 509, 540, 554, 563, 571, 589, 595, 623, 623, 638, 641, 656, 712, 773, 784, 793], "ζ = 1": [165, 165, 169, 169, 217, 217, 235, 235, 312, 312, 336, 336, 367, 367, 380, 380, 398, 398, 431, 431, 440, 440, 495, 495, 498, 498, 536, 536, 542, 542, 612, 612, 618, 618, 633, 633, 647, 647, 714, 714, 782, 782]}, "(ζ, ζ, ζ)": {"ζ = 0": [0, 0, 0, 205, 205, 205, 237, 237, 244, 256, 256, 256, 352, 352, 352, 394, 394, 414, 414, 462, 462, 462, 482, 482, 514, 514, 514, 537, 551, 551, 595, 595, 599, 642, 642, 655, 655, 655, 662, 772, 785, 808], "ζ = 1/4*": [76, 76, 158, 189, 189, 210, 241, 241, 250, 270, 284, 284, 358, 358, 370, 399, 399, 425, 425, 452, 472, 472, 472, 486, 486, 509, 509, 551, 551, 553, 586, 586, 596, 623, 631, 631, 652, 652, 702, 771, 786, 813], "ζ = 1/2": [120, 120, 165, 165, 202, 236, 239, 239, 246, 331, 331, 339, 344, 344, 393, 395, 405, 405, 437, 441, 441, 484, 484, 487, 487, 495, 495, 557, 557, 565, 570, 570, 575, 632, 632, 639, 639, 641, 711, 772, 788, 810]}}, "density_of_states": {"bin_width_cm-1": 50, "percent_of_modes": [0, 1, 3, 7, 8, 6, 6, 7, 12, 11, 7, 10, 11, 3, 3, 6, 1]}, "mean_frequency_cm-1": 451, "mean_frequency_by_element_cm-1": {"Co": 230, "Al": 426, "O": 519}, "debye_temperature_of_the_mean_frequency_K": 865, "widest_gap_cm-1": 0, "zero_point_energy_meV_per_atom": 83.9, "vibrational_free_energy_meV_per_atom": {"50 K": 84, "100 K": 83, "200 K": 79, "298 K": 69, "600 K": 5, "1000 K": -133}, "vibrational_entropy_J_per_K_mol_atoms": {"50 K": 0.3, "100 K": 1.8, "200 K": 7.1, "298 K": 12.8, "600 K": 26.8, "1000 K": 38.7}, "isochoric_heat_capacity_J_per_K_mol_atoms": {"50 K": 0.9, "100 K": 4.1, "200 K": 11.8, "298 K": 16.9, "600 K": 22.4, "1000 K": 24.0}, "isochoric_specific_heat_at_298_K_J_per_g_K": 0.668, "mean_on_site_force_constant_N_per_m": {"Co": 229, "Al": 326, "O": 277}, "rms_displacement_along_one_axis_at_298_K_Å": {"Co": 0.063, "Al": 0.058, "O": 0.063}, "rms_displacement_along_one_axis_at_0_K_Å": {"Co": 0.038, "Al": 0.042, "O": 0.049}}, "measured": ["The measured highest Raman-active phonon that isn't an LO mode is 755 cm⁻¹, at room temperature, by Raman spectroscopy, on a single crystal (D’Ippolito et al., Journal of Raman Spectroscopy, 2015).", "A measured frequency includes anharmonicity, which a harmonic one leaves out, and a mode that the measurement doesn't see can lie higher.", "Measured: heat capacity 18.89 J/(K·mol of atoms) (298 K).", "Measured: heat capacity 132.23 J/(mol K), or 18.89 J/(K·mol of atoms) (298 K).", "Measured: highest zone-centre phonon 751 cm⁻¹ (powder, Raman).", "Measured: standard entropy 99.6 J/(mol K) (cubic, 298 K)."], "ground_state": {"method": "r²SCAN+U", "program": "dft", "energy_above_hull_meV_per_atom": 0, "magnetic_order": "antiferromagnetic"}, "notes_on_the_results": {"notes": ["The zone's boundary is listed only where a wave doubles the cell. The softest mode there has 37% of its kinetic energy on Co, 33% on O and 30% on Al, and moves the atoms mostly across the wavevector.", "The spectrum has no gap wider than 6 cm⁻¹.", "The forces are those of its calculated antiferromagnetic order at 0 K."]}, "run_times": {"this_property": ["r²SCAN+U single point, 5 runs (14 atoms, 4×4×4 k-mesh, spin-polarised): 12 to 22 s each on 4 vCPUs (AMD EPYC), summing to 98 s.", "r²SCAN+U single point, 24 runs (spin-polarised): from 15 s (28 atoms, 32 k-points) to 54 s (56 atoms, 16 k-points) on 16 vCPUs (AMD EPYC), summing to 12 min.", "PBEsol+U single point, 5 runs (14 atoms, spin-polarised): from 4 s to 9 s (both of those: 4×4×4 k-mesh) on 4 vCPUs, summing to 30 s.", "PBEsol+U search for the lowest filling of the orbitals, 2 runs (14 atoms, 16 k-points, spin-polarised, light settings): 1 to 7 s each on 4 vCPUs.", "PBEsol+U relaxation (14 atoms, 4×4×4 k-mesh, spin-polarised, 4 steps): 8 s on 4 vCPUs (Intel Xeon Platinum 8488C).", "PBEsol+U single point with band energies, 2 runs (14 atoms, 7×7×7 k-mesh, spin-polarised): 8 s (bands at 34 k-points) and 13 s (bands at 13 k-points) on 16 vCPUs (Intel Xeon).", "PBEsol+U single point with band energies (14 atoms, 7×7×7 k-mesh, bands at 20 k-points, spin-polarised): 8 s on 4 vCPUs (AMD EPYC).", "PBEsol+U DFPT permittivity and Born charges with their ground state (14 atoms, 4×4×4 k-mesh, 4×4×4 k-mesh for the field's response in a reduced basis, 8×8×8 k-mesh for the sum of the electric susceptibility, spin-polarised): 93 s on 4 vCPUs (AMD EPYC).", "phonopy, phonon spectrum and thermal properties from given force constants (14 atoms): 4 s on 4 vCPUs (AMD EPYC).", "phonopy, phonon density of states from given force constants (14 atoms): 3 s on 4 vCPUs (AMD EPYC).", "phonopy, phonon dispersion from given force constants (14 atoms): 2 s on 4 vCPUs (AMD EPYC).", "Together these used 3.7 vCPU-hours."]}}